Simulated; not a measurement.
{"formula": "Pd0.254Al0.746", "space_group": "Fm-3m", "property": "random alloy", "of": {"alloy": "Pd1-xAlx", "x": 0.746}, "method": {"name": "r²SCAN on a special quasirandom cell of 63 atoms, at 0 K and without the entropy of mixing", "program": "The DFT code, and icet 4.0 for the arrangement", "known_error": "In our tests on eight alloys of two metals, the mixing energy missed the measured or fitted one by 17 meV per atom on average, and by 48 in Cu–Au."}, "notes": ["The cell's spins were started in the ferromagnetic order that was found for Pd. No other start was tried, so a lower state may exist, and a real alloy's spins may be disordered. The mixing energy is taken from each end member's own lowest state, which for Al has no moments.", "The distances are means over each shared site's 12 nearest atoms.", "The formation energy is relative to fcc Al and fcc Pd (ferromagnetic in r²SCAN, unlike the real metal; the moments lower it by about 10 meV per atom).", "Our list of phases has no other structure of this formula, so none was compared."], "values": {"mixing_energy_meV_per_atom": -408.2, "interaction_parameter_eV_per_shared_site": -2.154, "formation_energy_eV_per_atom": -0.408, "net_spin_moment_μB_per_atom": 0.0, "density_g_per_cm3": 5.18, "volume_Å3_per_atom": 15.12, "volume_above_vegards_law_percent": -3.5, "mean_nearest_neighbour_distances_Å": {"Pd–Pd": 2.92, "Pd–Al": 2.72, "Al–Al": 2.81}}, "structure": {"cell": {"a": 3.925}, "sites": [[{"Pd": 0.254, "Al": 0.746}, "4a", 0, 0, 0]], "relaxed_in": "r²SCAN", "starting_structure": "one between the relaxed Pd and Al, both begun in the structure of Pd, which is a measured one from the Crystallography Open Database"}, "ground_state": {"method": "r²SCAN", "program": "dft", "energy_above_hull_meV_per_atom": 105}, "notes_on_the_results": {"notes": ["Among measured and predicted phases the hull is of Pd8Al21 (I4_1/a) and Al in its lowest form, and lies 513 meV per atom below the end members in this structure, from which the mixing energy is taken.", "The mixing energy takes the end members on their usual meshes, and would be −407.2 meV per atom with them on the cell's own k-points. In our tests on small cells of metals, the k-points left errors of up to 4 meV per atom in the mixing energy.", "The cell ended with next to no moment.", "The structure is the supercell's average, in Pd's symmetry, and the atoms lie up to 0.26 Å from its sites. A learned potential took the relaxation's first steps, and DFT finished it."]}, "run_times": {"this_property": ["r²SCAN single point, 13 runs: from 1 s (1 atom, 15×15×15 k-mesh, light settings) to 3.4 min (1 atom, 7,560 k-points, spin-polarised) on 4 vCPUs, summing to 5.0 min.", "r²SCAN single point (63 atoms, 120 k-points): 2.4 min on 16 vCPUs (AMD EPYC).", "r²SCAN relaxation, 7 runs (1 atom): from 1 s (13×13×13 k-mesh, 2 steps) to 19 s (24×24×24 k-mesh, spin-polarised, 4 steps) on 4 vCPUs, summing to 47 s.", "r²SCAN relaxation, 2 runs (63 atoms, 48 k-points, spin-polarised, 6 steps): 19 to 21 min each on 16 vCPUs (AMD EPYC).", "r²SCAN single point with band energies, 2 runs (1 atom): 1 s (14×14×14 k-mesh, bands at 376 k-points) and 10 s (24×24×24 k-mesh, bands at 413 k-points, spin-polarised) on 4 vCPUs.", "The learned potential PET-MAD, first guess at the structure, which DFT may not use (1 atom): 12 s on 4 vCPUs (Intel Xeon).", "The learned potential PET-OMat, relaxations of the shaken end members, with the choice of their supercell (63 atoms): 35 s on 4 vCPUs (Intel Xeon).", "icet and the learned potential PET-OMat, search for a special quasirandom structure, and its relaxation to start DFT from (63 atoms): 36 s on 4 vCPUs (Intel Xeon).", "Together these used 12 vCPU-hours.", "Its runs, timed or not, include those on its pure end members."]}}